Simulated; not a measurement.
{"formula": "ZrMoN2", "space_group": "Pnma", "property": "Bader charges", "method": {"name": "r²SCAN, with Bader's analysis of the density", "program": "our DFT code", "known_error": "In our tests on over 100 crystals, our DFT code's and VASP's mean charges of an element differed by 0.01 e in the median, and by about 0.3 e at most, in perchlorates, where our DFT code's match a calculation with all the electrons."}, "notes": ["Sites are numbered by element in the order of the structure's list, and are given only where an element's atoms differ by 0.05 e or more.", "A Bader charge is not an oxidation state: in a salt it's usually smaller, and in an alloy it also counts how the atoms share the space.", "Our own script averages the atoms' charges, and gives any maximum of the density on a bond between two like atoms of a non-metal or metalloid to those atoms.", "Electrons between the atoms, as in an electride, count as an atom's unless the density has a maximum there."], "values": {"mean_charges_e": {"Zr": 2.15, "Mo": 1.17, "N": -1.66}, "charges_of_unlike_sites_e": {"N1": -1.72, "N2": -1.61}, "mean_basin_volumes_Å3": {"Zr": 10.7, "Mo": 12.3, "N": 10.6}}, "structure": {"cell": {"a": 5.521, "b": 3.051, "c": 10.464}, "sites": [["Zr", "4c", 0.088, 0.25, 0.1522], ["Mo", "4c", 0.4293, 0.25, 0.9072], ["N", "4c", 0.1602, 0.25, 0.7548], ["N", "4c", 0.277, 0.25, 0.5]], "relaxed_in": "r²SCAN", "starting_structure": "a calculated one from the Alexandria database"}, "ground_state": {"method": "r²SCAN", "program": "our DFT code", "energy_above_hull_meV_per_atom": 0, "magnetic_order": "none"}, "run_times": {"this_property": ["Our DFT code, r²SCAN single point with Bader charges (16 atoms, 504 k-points): 13 s on 16 vCPUs (AMD EPYC)."]}}